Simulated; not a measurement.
{"formula": "InGa3N4", "space_group": "P3m1", "property": "lattice thermal conductivity", "of": {"temperature_K": 600}, "method": {"name": "the phonons' Boltzmann equation with three-phonon, four-phonon and isotope scattering, and wave-like tunnelling between branches, on forces from r²SCAN", "program": "The DFT code, phono3py 4.13 and FourPhonon 1.3, with our own scripts for the force constants", "known_error": "In our test of r²SCAN near 300 K on 44 crystals that are bonded in three dimensions, it lay typically 13% above single crystals' measured values and 50% above polycrystals', and one in ten was off by a factor of 2."}, "notes": ["In and Ga are ordered here on sites with like surroundings, over which a real sample may mix them at random. The conductivity is the ordered model's. Scattering by disorder is left out, so the disordered alloy's may be several times lower, above all where it mixes unlike masses.", "The conductivity is a mean over directions, for the perfect lattice as it is at 0 K, whether or not that survives to this temperature.", "The force constants were fitted to the forces in 170 randomly displaced supercells, with Born charges found by perturbation theory with r²SCAN.", "The strongest bonds set the cubic forces' share, which says little of a loosely held atom.", "The carriers' medians are weighted by the heat that each mode carries, and that of the free path needn't be the product of the other two. These medians follow whichever modes still carry the heat, so more scattering can raise them.", "Branches are counted from the lowest at each wavevector.", "The phonons' mesh has 1,445 wavevectors, and a listed mode's share of the heat is that of all its equivalent wavevectors together. The modes nearest Γ also stand for the longer waves that the mesh misses, so their shares, and those of the lowest frequencies, depend on the mesh.", "The grains' walls are taken to scatter every phonon. The values by axis within one grain have the bulk crystal's tunnelling.", "An element's sites are numbered in the order in which the structure lists them.", "Wavevectors q are in the reciprocal axes of the conventional cell."], "values": {"conductivity_W_per_m_K": 37, "conductivity_by_axis_W_per_m_K": {"a": 43, "b": 43, "c": 24}, "isotopically_pure_conductivity_W_per_m_K": 39, "conductivity_in_100_nm_grains_W_per_m_K": 19, "conductivity_by_axis_within_one_100_nm_grain_W_per_m_K": {"a": 24, "b": 24, "c": 9.6}, "frequency_below_which_heat_is_carried_in_100_nm_grains_cm-1": {"50%": 147, "90%": 227}, "percent_of_heat_by_the_lowest_three_branches_in_100_nm_grains": 33, "lattice_thermal_diffusivity_mm2_per_s": 12, "isochoric_heat_capacity_MJ_per_m3_K": 3.05, "heat_carriers": {"median_free_path_nm": 67, "median_speed_km_per_s": 3.3, "median_lifetime_ps": 18, "percent_of_heat_capacity_that_carries_half_the_heat": 2.5}, "frequency_below_which_heat_is_carried_cm-1": {"50%": 110, "90%": 201}, "percent_of_heat_by_frequency_cm-1": {"0 to 25": 4, "25 to 50": 18, "50 to 75": 13, "75 to 100": 13, "100 to 125": 9, "125 to 150": 10, "150 to 175": 11, "175 to 200": 12, "200 to 225": 5, "225 to 250": 2, "over 250": 4}, "percent_of_heat_by_branch": {"1": 14, "2": 18, "3": 17, "4": 9, "5": 8, "6": 7, "7 to 24": 27}, "modes_that_carry_the_most_heat": [{"branch": 3, "at": "q = (1/17, 0, 0)", "equivalent_wavevectors": 6, "frequency_cm-1": 48, "speed_km_per_s": 6.7, "lifetime_ps": 110, "percent_of_heat": 4.4}, {"branch": 2, "at": "q = (1/17, 0, 0)", "equivalent_wavevectors": 6, "frequency_cm-1": 26, "speed_km_per_s": 3.6, "lifetime_ps": 260, "percent_of_heat": 2.8}, {"branch": 1, "at": "q = (1/17, 0, 0)", "equivalent_wavevectors": 6, "frequency_cm-1": 24, "speed_km_per_s": 3.5, "lifetime_ps": 200, "percent_of_heat": 2.2}, {"branch": 3, "at": "q = (0, 1/17, 1/5)", "equivalent_wavevectors": 6, "frequency_cm-1": 61, "speed_km_per_s": 6.4, "lifetime_ps": 72, "percent_of_heat": 2.1}, {"branch": 3, "at": "q = (1/17, 0, 1/5)", "equivalent_wavevectors": 6, "frequency_cm-1": 61, "speed_km_per_s": 6.3, "lifetime_ps": 69, "percent_of_heat": 2.0}, {"branch": 3, "at": "q = (0, 0, 1/5)", "equivalent_wavevectors": 2, "frequency_cm-1": 47, "speed_km_per_s": 7.5, "lifetime_ps": 96, "percent_of_heat": 1.5}, {"branch": 1, "at": "q = (0, 1/17, 1/5)", "equivalent_wavevectors": 6, "frequency_cm-1": 33, "speed_km_per_s": 3.4, "lifetime_ps": 150, "percent_of_heat": 1.3}, {"branch": 2, "at": "q = (1/17, 1/17, 1/5)", "equivalent_wavevectors": 12, "frequency_cm-1": 50, "speed_km_per_s": 3.7, "lifetime_ps": 77, "percent_of_heat": 1.3}], "heat_capacity_weighted_anharmonic_linewidth_percent_of_frequency": 0.73, "cubic_forces_at_classical_thermal_displacements_percent_of_harmonic": 21, "four_phonon_percent_of_heat_carrying_phonons_scattering": 13, "tunnelling_percent_of_conductivity": 0}, "structure": {"cell": {"a": 3.267, "c": 10.718}, "sites": [["In", "1a", 0, 0, 0], ["Ga", "1a", 0, 0, 0.4997], ["Ga", "1b", "1/3", "2/3", 0.2605], ["Ga", "1b", "1/3", "2/3", 0.7387], ["N", "1a", 0, 0, 0.2031], ["N", "1a", 0, 0, 0.6814], ["N", "1b", "1/3", "2/3", 0.4422], ["N", "1b", "1/3", "2/3", 0.9181]], "relaxed_in": "r²SCAN", "starting_structure": "a calculated one from the Alexandria database"}, "ground_state": {"method": "r²SCAN", "program": "dft", "energy_above_hull_meV_per_atom": 64, "magnetic_order": "none"}, "notes_on_the_results": {"notes": ["The conductivity would be 16% higher without four-phonon scattering, and 2% lower in the relaxation-time approximation.", "Our own correction for the longest sound waves, which phono3py's mesh samples poorly, gives 9% of the conductivity.", "By the fitted force constants, the lowest optical mode at Γ is 78 cm⁻¹, moving the atoms mostly perpendicular to c, with 51% of its kinetic energy on In, 37% on Ga (21% on Ga2 and 16% on Ga1) and 12% on N; and the lowest mode of the waves that double the cell, at A, is 46 cm⁻¹, moving the atoms mostly perpendicular to c, with 50% of its kinetic energy on Ga (27% on Ga3 and 18% on Ga1), 37% on In and 13% on N.", "A separate calculation of its harmonic spectrum, by frozen waves, found no imaginary mode at its own wavevectors.", "The remaining notes are on the crystal's structure and ground state.", "At its size, the gap in r²SCAN is typically 20 to 40% too narrow, by our tests, and can be under half the real one."]}, "run_times": {"this_property": ["Drawing of randomly displaced supercells: 1 s on 4 vCPUs (Intel Xeon).", "r²SCAN single point, 142 runs: from 9 s (24 atoms, 18 k-points) to 31 s (40 atoms, 12 k-points) on 4 vCPUs (AMD EPYC), summing to 43 min.", "r²SCAN single point, 32 runs: from 9 s (24 atoms, 48 k-points) to 15 s (40 atoms, 20 k-points) on 16 vCPUs (AMD EPYC), summing to 5.8 min.", "r²SCAN DFPT permittivity and Born charges with their ground state (8 atoms, 225 k-points, 972-point k-mesh for the density and further k-points of its own for the field's response): 67 s on 16 vCPUs (AMD EPYC).", "phono3py and FourPhonon, phonon Boltzmann transport with three-phonon scattering and randomly sampled four-phonon processes, after a fit of force constants to given forces (8 atoms, 1,445 three-phonon q-points): 4.9 min on 16 vCPUs (Intel Xeon).", "Together these used 6.0 vCPU-hours."]}}